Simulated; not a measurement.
{"formula": "ScHf4Fe5", "space_group": "P4/mmm", "property": "optical response and colour of a metal", "method": {"name": "r²SCAN", "program": "dft", "known_error": "In our tests on 21 metals, its reflectance near 633 nm missed the measured one by 4 percentage points in the median, but by 19 to 28 in copper, TiN and AuAl₂, and in an earlier test by 38 in VN."}, "notes": ["The spectrum is that of independent particles, without local fields or spin–orbit coupling. The free electrons' damping isn't calculated, but taken as 0.1 eV. The transitions between bands are smeared by 0.1 eV, and their lifetimes, which would smooth peaks and dips, are left out.", "A reflectance is a flat surface's at normal incidence, and the colour is that of its mirror reflection in daylight. They and ε are means over polarisations. The film is free-standing and has that mean ε, and the sunlight is AM1.5G. The sphere is far smaller than the wavelength, and a value for a range is a mean over photon energy. The dip is the lowest clear local minimum from 390 to 750 nm, and its place is only rough.", "The lowest plasmon is taken as the first energy at which ε₁ rises through zero with an ε₂ under 2, or under 5 if that zero is sharp. The strongest peak of energy loss can lie far higher. Over 8 eV ε₁ often grazes zero, so the plasmon can be many eV wide, and another zero could have counted. Its energy hasn't been tested against measurement.", "The remaining notes are on the crystal's structure and ground state.", "r²SCAN puts the magnetic metals Cr, Fe and Co too low in energy beside many of their compounds, so one that has been made can seem unstable, most of all where that element is among its competing phases."], "values": {"unscreened_plasma_energy_of_free_electrons_eV": 3.99, "least_unscreened_plasma_energy_over_polarisations_eV": 3.64, "polarisation_of_plasmon_and_onset": "across c", "lowest_plasmon_eV": 16.09, "interband_onset_eV": null, "reflectance_percent": {"450 nm": 50, "550 nm": 49, "633 nm": 52, "650 nm": 53}, "permittivity_at_633_nm": {"ε1": 8.4, "ε2": 24}, "dip_in_reflectance": {"wavelength_nm": 490, "reflectance_percent": 48}, "interband_ε2": {"0.5 eV": 4.6, "0.75 eV": 6.4, "1 eV": 14, "1.25 eV": 19, "1.5 eV": 24, "2 eV": 23, "3 eV": 23, "5 eV": 12}, "colour_CIELAB": {"L*": 76, "a*": 3, "b*": 0, "C*": 3}, "sunlight_absorbed_by_an_opaque_piece_percent": 49, "daylight_through_a_10_nm_film_percent": 21, "width_of_hyperbolic_range_eV": 0.0, "absorption_of_a_small_sphere_in_water_um2_per_um3": {"400 to 700 nm": 9.5, "700 to 1350 nm": 3.4}, "mean_interband_ε2_from_800_to_2500_nm": 14}, "structure": {"cell": {"a": 3.118, "c": 15.596}, "sites": [["Sc", "1a", 0, 0, 0], ["Hf", "2g", 0, 0, 0.1977], ["Hf", "2g", 0, 0, 0.3994], ["Fe", "1d", 0.5, 0.5, 0.5], ["Fe", "2h", 0.5, 0.5, 0.1046], ["Fe", "2h", 0.5, 0.5, 0.3018]], "relaxed_in": "r²SCAN", "starting_structure": "a calculated one from the Alexandria database"}, "ground_state": {"method": "r²SCAN", "program": "dft", "energy_above_hull_meV_per_atom": 112, "magnetic_order": "none"}, "notes_on_the_results": {"notes": ["The free electrons' plasma energy is 3.99 eV (4.2 across c and 3.6 along c). The plasmon is given for light polarised across c, where the crystal conducts best. That polarisation's ε₁ first rises through zero at 0.72 eV, but with an ε₂ of 10 that is too damped to count as a plasmon. The lowest zero that is sharp, or has little loss, is the plasmon at 16.09 eV.", "Up to 8 eV, the mean ε₂ of the transitions between bands has local peaks of 26 at 1.7 eV and 23 at 3.0 eV. For light polarised across c, the ε₂ of the transitions between bands is already over 1 at 0.3 eV, the lowest energy that is looked at, so no onset is given. A clear window, in which it stays under 1 just above the plasmon, is looked for only where the plasmon lies under 5 eV.", "Between 0.5 and 5 eV, a small sphere of it in water absorbs with its most prominent peak at 0.70 eV, where its cross-section for each volume is 7.6 μm² per μm³ and ε is −3.5 + 9.0i for the polarisation that absorbs most. By 5 eV that cross-section has risen further, to 44. The sphere's plasmon needs ε₁ near −3.5 and a small ε₂.", "From 3.71 eV to 3.80 eV, ε₁ is negative for one polarisation and positive for another. But to count as hyperbolic it has to be larger in size than ε₂ in both, and no such range is 0.05 eV wide. Within that stretch it comes nearest at 3.76 eV, where ε is −0.70 + 17i across c and 0.13 + 16i along c."]}, "run_times": {"this_property": ["r²SCAN single point with independent-particle optics (10 atoms, 392 k-points, 195 bands, k·p interpolation between the k-points): 2.5 min on 4 vCPUs (AMD EPYC)."]}}